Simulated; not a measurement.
{"property": "capture of carriers at a defect's level", "host": "monoclinic HfO₂", "formula": "HfO2", "space_group": "P2_1/c", "defect": "In on a site of Hf next to Mg on a site of Hf", "symbol": "In_Hf–Mg_Hf", "level": "(0/-1)", "series": ["Capture at the levels of In_Hf–Mg_Hf in monoclinic HfO₂", "Capture at the (0/-1) level of In_Hf in monoclinic HfO₂, alone and with a neighbouring defect", "Capture at the (0/-1) level of Mg_Hf in monoclinic HfO₂, alone and with a neighbouring defect"], "method": "Every value is calculated by DFT, and not measured, in our plane-wave PAW DFT code. Each is under its method's name: the screened hybrid HSE06; DD-r²SCAN, which is r²SCAN with a share of 1/ε∞ = 0.22 of unscreened exact exchange; the middle-range hybrid HISS; or plain r²SCAN, whose gap is too narrow. The cell has 144 sites, on r²SCAN's lattice, with one mean-value k-point and smooth cutoffs centred on 510 eV (HSE06 and HISS) and 540 eV (DD-r²SCAN and r²SCAN). Each charge's start came from a search of many sites, shapes and spins in r²SCAN and HSE06, on an earlier build. HSE06 relaxed those starts. To find two states that a downhill path joins, one charge's structure is then given the other charge and relaxed. Each method relaxed both states at those spins, and followed each along the line through the minima, with closed shells kept unpolarised. Lower electronic states were searched for at both minima's structures, and not at the other points. The points take a looser SCF tolerance than the default, which moved a test's energy by under 0.2 meV. Where the carrier leaves its orbital on the defect, the difference of the two curves is extended as a straight line. Levels have Kumagai and Oba's correction (Phys. Rev. B 89, 195205), and count from that method's own band edges. The ions beyond the cell are added, as a second vibration that a point charge displaces, to the relaxation energies, Huang–Rhys factors, light, barriers and cross-sections. Cross-sections follow Alkauskas, Yan and Van de Walle (Phys. Rev. B 90, 075202), on each method's anharmonic curves. All take HSE06's electron–phonon coupling with the bands within 26 meV of the edge, uncorrected for the cell's charge, and a point charge's Sommerfeld factor at HSE06's harmonic mean mass. That analysis is by our own code. There is no spin–orbit coupling, dispersion term, vibrational entropy or narrowing of the gap by vibrations.", "lab_check": {"result": "This kind missed most of the marks that were set before it was compared with measurements. Only its levels passed. The figures are HSE06's, mostly for Si, Ge and GaN, and no gate oxide or silicon nitride was checked.", "levels": "Passed in HSE06 and DD-r²SCAN, and missed in the other two. 55 of 57 were found, and missed by 0.13 eV on average (10% of the gap), and by up to 0.67. DD-r²SCAN's missed by 0.13, HISS's by 0.18 and r²SCAN's by 0.28. Differences within a host missed by 0.14 eV, which is 90% of their mean size, though those over 0.2 eV had the right sign in 93% of pairs. The only three in oxides (Ga₂O₃ and ZnO) were all about 0.4 eV too shallow (34 to 71% of their depth). HSE06's gaps of GaN and AlN are 8% too narrow, and the other hybrids' 5 to 16% too wide. Oxides' gaps may be further off.", "relaxation_energies": "Missed. 20 were too large by 0.17 eV on average (53% of the measured mean), as an offset and not a factor, and the other hybrids' were larger still. In GaN about 0.07 eV of that comes from how the measured ones are defined. Changes within a host were good to 28%, and those over 0.1 eV had the right sign in 96% of pairs. Ten phonon energies were 37% too low, largely as they leave out the ions beyond the cell.", "light": "Missed. All 16 energies were too low, by 0.45 eV on average (17%; DD-r²SCAN's missed by 12% and HISS's by 11%) and by up to 1.3 in ZnO, though changes over 0.2 eV within a host all had the right sign. Ten widths in GaN were within 11% on average, but their order was unreliable.", "cross_sections": "Missed badly. 30 of 44 got a value. The 16 that release under three times their relaxation energy were off by a median factor of 10, and by up to 10⁵. The other 14 were off by a median factor of about 6,000, and by up to 10¹⁰ or more, nearly all too low, as were all 7 at attractive centres.", "barriers": "Missed. The cross-sections' own had a value for only 11, which missed by 0.02 eV on average, or as much as their size. Of the 16 classical barriers on the curves, 8 were under 0.1 eV, and the rest were 0.12 to 2.3 eV. So a high barrier or a small cross-section here doesn't show that the real capture is slow."}, "known_error": "A random sample, of 69 levels of 25 defects, was repeated in HSE06 in a cell about twice as large, at one k-point. In gaps over 2 eV the levels moved by 0.3% of the gap on average, the relaxation energies by 1.5% of their mean and the barriers by 5% of theirs. In narrower gaps those were 1.3%, 7% and 27%, the last mostly in a few cases. Cross-sections typically moved under twofold, but at worst by over 10⁵ (in Ge). By the later, fuller set of those repeats, about one in nine distances between the minima, and one in seven Huang–Rhys factors, moved by 10% or more. Searching 26 crossings in all coordinates changed their barriers by about 20% of their mean, and lowered 5 by over 0.1 eV. In a small cell, VASP's HSE06 repeated 172 sums of the two relaxation energies to 0.3% of their mean in the wider gaps, and to 0.5% in the narrower. In one more it ended in another electronic state, and was 55% higher. A barrier that rests on an extended curve is rough. Searching 61 defects again, with three times the random moves, found a lower state at 7 of their 183 stable charges (4%).", "definitions": "Q is the mass-weighted distance along the straight line from the higher charge's minimum (x = 0) to the lower's (x = 1). A charge's relaxation energy is its energy at the other's structure above its own minimum. Its phonon energy is from the cell's curvature along Q about that minimum, and its Huang–Rhys factor counts the phonons in its relaxation. A barrier on the curves is the least classical energy at which the two states meet, with the carrier at its band's edge. Tunnelling or a crossing off the line can make a real activation energy far lower, and a repulsive centre's field adds to it. Marcus's is (released − λ)²/4λ, for the mean relaxation energy λ, where the two are within twofold. A capture is inverted if it releases more than the final charge's relaxation energy. Light's energies are vertical ones, between the level and that band's edge. They're given where they lie in the gap and both charges keep the carrier on the defect, and don't show that it glows. A width is at half height, for a Gaussian. It takes one vibration along the line for all those in the cell, and so is narrower than they would give wherever soft and stiff ones both take part. A cross-section is for direct capture by many phonons alone, into one final structure, and is the coefficient over √(3kT/m), with the density-of-states mass. It leaves out capture through excited or hydrogen-like states, other vibrations, Auger capture and light, so a real one can be far larger. The carrier is taken to be in its band, though many oxides trap holes by themselves. A host's atom between the sites, with an empty site beside it, has sometimes just swung aside by about 1 Å, with its bonds whole. A small v is a vacancy.", "notes_with_values_in_HSE06_unless_they_name_another_method": ["In this host HSE06 traps a hole with no defect, about 0.11 eV from its band's edge. So a defect binds one only by as much as its level is deeper than that."], "band_gap_eV": {"HSE06": 5.72, "DD-r²SCAN": 6.58, "HISS": 6.58, "r²SCAN": 4.59}, "level_above_valence_band_eV": {"HSE06": 1.02, "DD-r²SCAN": 1.4, "HISS": 1.45, "r²SCAN": 0.36}, "distance_between_the_minima_u½Å": {"HSE06": 3.36, "DD-r²SCAN": 3.39, "HISS": 3.44, "r²SCAN": 2.78}, "longest_move_of_an_atom_Å": {"HSE06": 0.2, "DD-r²SCAN": 0.2, "HISS": 0.2, "r²SCAN": 0.14}, "part_of_each_relaxation_energy_from_ions_beyond_the_cell_eV": 0.28, "states": [{"charge": 0, "net_spin_μB": 1, "structure_in_HSE06": "One O lies between the sites, with 1 O at 1.31 Å, 1 Mg at 2.28 Å and 1 Hf at 2.34 Å. One In lies on a 7-fold site of Hf, with 6 O at 2.09 to 2.31 Å. One Mg lies 0.32 Å from a 7-fold site of Hf, with 7 O at 1.98 to 2.48 Å. A 3-fold site of O is empty, 1.01 Å from the O, 2.24 Å from the In and 2.31 Å from the Mg.", "relaxation_is_a_rough_one_from_an_extended_curve_in": "HSE06, DD-r²SCAN, HISS and r²SCAN", "relaxation_energy_eV": {"HSE06": 1.18, "DD-r²SCAN": 1.29, "HISS": 1.55, "r²SCAN": 0.73}, "phonon_energy_meV": {"HSE06": 30, "DD-r²SCAN": 31, "HISS": 32, "r²SCAN": 24}, "Huang_Rhys_factor": {"HSE06": 33.0, "DD-r²SCAN": 36.0, "HISS": 43.0, "r²SCAN": 22.0}}, {"charge": -1, "net_spin_μB": 0, "structure_in_HSE06": "One In lies on a 7-fold site of Hf, with 6 O at 2.08 to 2.31 Å. One Mg lies on a 7-fold site of Hf, with 7 O at 2.03 to 2.30 Å. Those two atoms are 3.59 Å apart. Of the host's other atoms, these have drawn together: O–O from 2.79 to 1.46 Å.", "relaxation_energy_eV": {"HSE06": 1.55, "DD-r²SCAN": 1.63, "HISS": 1.73, "r²SCAN": 1.12}, "phonon_energy_meV": {"HSE06": 30, "DD-r²SCAN": 31, "HISS": 32, "r²SCAN": 30}, "Huang_Rhys_factor": {"HSE06": 45.0, "DD-r²SCAN": 47.0, "HISS": 49.0, "r²SCAN": 32.0}}], "electron_capture": {"reaction": "In_Hf–Mg_Hf(0) + e⁻ → In_Hf–Mg_Hf(-1)", "centre": "neutral", "energy_released_eV": {"HSE06": 4.7, "DD-r²SCAN": 5.18, "HISS": 5.13, "r²SCAN": 4.23}, "Marcus's_barrier_eV": {"HSE06": 2.05, "DD-r²SCAN": 2.37, "HISS": 1.85, "r²SCAN": "over 2.5"}, "emitted_light_eV": {"HSE06": 3.15, "DD-r²SCAN": 3.55, "HISS": 3.39, "r²SCAN": 3.1}, "its_width_at_0_K_eV": {"HSE06": 0.6, "DD-r²SCAN": 0.61, "HISS": 0.63, "r²SCAN": 0.56}, "doubts_on_the_cross_section": "In HSE06 the capture releases over three times its relaxation energy, where one vibration gives far too little, and other routes usually take over. The coupling along the line is very weak, as it is where symmetry forbids it, so other vibrations, or a band just past the edge, may carry the capture.", "direct_multiphonon_cross_section_at_300_K_cm²": {"HSE06": "under 1e-24", "DD-r²SCAN": "under 1e-24", "HISS": "under 1e-24", "r²SCAN": "under 1e-24"}, "in_HSE06": {"coupling_eV_per_u½Å": 0.0031, "coupling_taken_at": "In_Hf–Mg_Hf(0)", "Sommerfeld_factor_at_300_K": 1.0}}, "hole_capture": {"reaction": "In_Hf–Mg_Hf(-1) + h⁺ → In_Hf–Mg_Hf(0)", "centre": "attractive", "energy_released_eV": {"HSE06": 1.02, "DD-r²SCAN": 1.4, "HISS": 1.45, "r²SCAN": 0.36}, "barrier_rests_on_an_extended_curve_in": "HSE06, DD-r²SCAN, HISS and r²SCAN", "barrier_on_the_curves_eV": {"HSE06": 0.01, "DD-r²SCAN": 0.0, "HISS": 0.0, "r²SCAN": 0.05}, "Marcus's_barrier_eV": {"HSE06": 0.02, "DD-r²SCAN": 0.0, "HISS": 0.01, "r²SCAN": 0.09}, "absorbed_light_that_frees_the_carrier_eV": {"HSE06": 2.57, "DD-r²SCAN": 3.03, "HISS": 3.18, "r²SCAN": 1.48}, "doubts_on_the_cross_section": "A value over 1.4e-14 cm² passes what s-wave scattering allows at 300 K, so it only shows that the capture is very fast.", "direct_multiphonon_cross_section_at_300_K_cm²": {"HSE06": 1.7e-12, "DD-r²SCAN": 2e-12, "HISS": 1.7e-12, "r²SCAN": 2.6e-13}, "its_range_among_the_hybrids_in_decades": 0.1, "in_HSE06": {"coupling_eV_per_u½Å": 0.058, "coupling_taken_at": "In_Hf–Mg_Hf(0)", "Sommerfeld_factor_at_300_K": 15.0, "coefficient_at_300_K_cm³_per_s": 1.1e-05, "cross_section_cm²": {"150 K": 3.8e-12, "450 K": 1e-12}, "its_activation_energy_near_300_K_eV": -0.03}}, "agreement_between_methods": {"the_level_lies": {"in the gap's lower half": "HSE06, DD-r²SCAN, HISS and r²SCAN"}, "the_lower_barrier_on_the_curves_is": {"the hole's": "HSE06, DD-r²SCAN, HISS and r²SCAN"}, "the_electron's_capture_is": {"inverted": "HSE06, DD-r²SCAN, HISS and r²SCAN"}, "the_hole's_capture_is": {"not inverted": "HSE06, HISS and r²SCAN", "inverted": "DD-r²SCAN"}, "range_of_λ_among_the_hybrids_as_percent_of_its_mean": 19}, "atoms_in_HSE06": {"orbital_that_takes_the_carrier": "By Löwdin's projections at x = 0.5 and one k-point, which can make like atoms differ, it has 37% on O1 (mostly p), 31% on O2 (mostly p), 8% on O12 (mostly p) and 7% on O13 (mostly p), and 4% on the half of the atoms that is furthest from the defect.", "bonds_and_near_distances_that_change_most_Å_from_0_to_-1": ["O1–Mg1 2.279 → 2.059", "O2–Mg1 2.481 → 2.304", "O2–O1 1.314 → 1.455", "Hf1–O1 2.344 → 2.206", "Hf2–O2 2.303 → 2.185", "O9–Mg1 2.174 → 2.262"], "columns": "atom | place at x = 0, in Å from the defect's middle | move to x = 1, in Å | moments at x = 0 and 1, in μB | Bader charges likewise", "nearest_atoms": ["In1 | -0.23 -0.96 -1.89 | -0.01 0.02 0.01 | 0.00 0.00 | 2.01 2.01", "Mg1 | -0.79 1.54 0.72 | 0.09 -0.07 0.03 | 0.01 0.00 | 1.77 1.77", "O1 | 0.46 -0.33 1.09 | 0.03 0.13 -0.14 | 0.43 0.00 | -0.43 -0.76", "O2 | 0.46 0.12 2.32 | -0.04 0.12 0.01 | 0.39 0.00 | -0.49 -0.80", "O3 | -1.33 2.83 -0.68 | 0.02 -0.03 0.01 | 0.00 0.00 | -1.45 -1.44", "O4 | 1.10 2.30 1.12 | 0.01 0.11 0.00 | 0.02 0.00 | -1.41 -1.39", "O5 | -1.74 2.86 2.00 | 0.00 -0.01 0.01 | 0.00 0.00 | -1.44 -1.44", "O6 | 0.97 0.65 -2.50 | 0.00 0.01 0.00 | 0.00 0.00 | -1.34 -1.34", "O7 | 1.56 -1.92 -1.38 | -0.03 0.02 0.01 | 0.00 0.00 | -1.34 -1.34", "O8 | -0.89 -2.41 -3.28 | 0.00 0.01 0.00 | 0.00 0.00 | -1.38 -1.38", "O9 | -1.65 0.23 -0.79 | -0.06 -0.03 -0.04 | 0.01 0.00 | -1.42 -1.41", "Hf1 | 2.44 -1.38 0.41 | -0.13 0.04 0.05 | 0.00 0.00 | 2.74 2.76", "O10 | -1.28 -2.48 -0.59 | -0.01 -0.02 0.00 | 0.00 0.00 | -1.39 -1.39", "O11 | -2.14 0.16 1.89 | -0.05 -0.02 -0.03 | 0.00 0.00 | -1.44 -1.43", "O12 | 1.11 -2.80 1.10 | 0.01 -0.07 0.00 | 0.06 0.00 | -1.33 -1.36", "O13 | 0.60 -2.01 3.71 | 0.01 -0.05 0.02 | 0.05 0.00 | -1.34 -1.36", "Hf2 | 1.96 1.75 2.93 | -0.06 -0.02 -0.03 | 0.01 0.00 | 2.74 2.75"]}, "curves_in_HSE06": {"columns": "x | Q in u½Å | the cell's energy in eV above its own minimum, of In_Hf–Mg_Hf(0) | of In_Hf–Mg_Hf(-1). Brackets mark a point that the curve leaves out, as one charge's electrons are changing their state there or before it, and a dash one that wasn't obtained.", "points": ["-1.35 | -4.53 | 2.615 | 7.227", "-1.01 | -3.40 | 1.414 | 5.264", "-0.68 | -2.29 | 0.616 | 3.648", "-0.36 | -1.20 | 0.162 | 2.355", "0.00 | 0.00 | 0.000 | 1.266", "0.25 | 0.84 | 0.071 | 0.708", "0.75 | 2.52 | 0.532 | 0.078", "1.00 | 3.36 | (0.779) | 0.000", "1.33 | 4.48 | (0.995) | 0.139", "1.70 | 5.69 | – | 0.599", "2.06 | 6.93 | – | 1.400", "2.45 | 8.22 | – | 2.597"]}, "host_crystal": {"primitive_cell_Å": ["5.1136 0.0000 -0.0068", "0.0000 5.1816 0.0000", "-0.8647 0.0000 5.2237"], "supercell_matrix": [[-1, 2, -1], [1, 2, 1], [2, -1, -1]], "nearest_image_Å": 12.4, "means_over_directions_in_r²SCAN": {"optical_permittivity": 4.55, "static_permittivity": 17.6, "mean_longitudinal_optical_phonon_meV": 83}, "masses_of_one_band_and_valley_in_HSE06": {"electron": {"density_of_states": 1.6, "harmonic_mean": 1.3}, "hole": {"density_of_states": 3.1, "harmonic_mean": 2.7}}}, "run_times": ["HSE06 relaxation and search for lower electronic states in our DFT code, 3 runs (144 atoms): 31 to 45 s each on one H100.", "HSE06 in our DFT code: both charges' relaxations, the points of both curves, and the searches for lower electronic states (144 atoms): 235 s on one H100.", "HSE06 relaxation of the perfect supercell, and band edges in the primitive cell, in our DFT code (144 atoms): 19 s on one H200.", "HSE06 electron–phonon couplings with the band edges in our DFT code (144 atoms): 171 s on one H100.", "DD-r²SCAN in our DFT code: both charges' relaxations, the points of both curves, and the searches for lower electronic states (144 atoms): 375 s on one H100.", "DD-r²SCAN relaxation of the perfect supercell, and band edges in the primitive cell, in our DFT code (144 atoms): 17 s on one H200.", "HISS in our DFT code: both charges' relaxations, the points of both curves, and the searches for lower electronic states (144 atoms): 350 s on one H100.", "HISS relaxation of the perfect supercell, and band edges in the primitive cell, in our DFT code (144 atoms): 49 s on one H200.", "r²SCAN in our DFT code: both charges' relaxations, the points of both curves, and the searches for lower electronic states (144 atoms): 1,369 s on 32 vCPUs (AMD EPYC 9755).", "r²SCAN relaxation of the perfect supercell, and band edges in the primitive cell, in our DFT code (144 atoms): 20 s on 32 vCPUs (AMD EPYC)."]}